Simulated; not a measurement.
{"formula": "K3In2As3", "space_group": "Cmce", "property": "relaxed structure and formation energy", "method": {"name": "r²SCAN+rVV10", "program": "dft"}, "notes": ["A learned potential took the relaxation's first steps, and DFT finished it. No distortion of lower symmetry was looked for, except any that an order of spins or orbitals brings, so the crystal may be unstable against one.", "The hull is built from a list of measured and predicted phases of these elements, in the same method. Most of those were relaxed by a learned potential and then loosely by DFT, which in a few left the potential's cell as it was.", "A label such as K1 counts that element's sites, in the structure's order.", "The formation energy is relative to bcc K, fcc In and grey As.", "The gap in r²SCAN+rVV10 is typically 20 to 30% too narrow, by our tests."], "caution": "Some of these results are doubtful; see the notes after them.", "values": {"formation_energy_eV_per_atom": -0.592, "energy_above_hull_meV_per_atom": 0, "cohesive_energy_eV_per_atom": 2.75, "band_gap_eV": 1.13, "gap_is_direct": false, "least_direct_gap_eV": 1.16, "density_g_per_cm3": 3.85, "volume_Å3_per_atom": 30.83, "magnetic_order": "none", "dimensions_of_bonding": 3, "is_polar": false, "nearest_neighbours_Å": {"In–As": 2.65, "K–As": 3.3}, "neighbours": {"K1": "6 As at 3.32 to 4.00 Å and 2 In at 3.52 Å [KAs₆ octahedron, uneven bonds, angles 67 to 103°]", "K2": "5 As at 3.30 to 3.59 Å and 2 In at 3.42 and 3.50 Å [1 more As at 4.07 Å]", "In1": "4 As (2 at 2.69 and 2 at 2.72 Å), 3 In (2 at 3.41 and 1 at 3.51 Å) and 2 K at 3.42 Å [InAs₄ tetrahedron, angles 102 to 123°]", "In2": "4 As (2 at 2.65 and 2 at 2.77 Å) [InAs₄ tetrahedron, angles 99 to 121°]", "As1": "2 In at 2.65 Å (77° apart) and 6 K at 3.30 to 4.00 Å", "As2": "3 In (1 at 2.69, 1 at 2.72 and 1 at 2.77 Å) and 5 K at 3.35 to 3.59 Å"}, "shortest_distances_of_other_pairs_Å": {"In–In": 3.3}, "lowest_mixture_of_other_formulas": [{"formula": "K3In3As4", "space_group": "Pnna", "share_of_atoms": 0.625, "formation_energy_eV_per_atom": -0.572, "structure_is_by_analogy": true}, {"formula": "K3InAs2", "space_group": "Ibam", "share_of_atoms": 0.375, "formation_energy_eV_per_atom": -0.604, "structure_is_by_analogy": true}], "energy_above_that_mixture_meV_per_atom": -8}, "measured": ["Measured at an unlisted temperature: a = 19.764 Å, b = 6.784 Å and c = 14.871 Å (Zeitschrift für Kristallographie 197, 295, 1991; COD 8104471). The relaxed volume is 1.1% smaller. In the measured cell, the relaxed fractional coordinates put every atom within 0.05 Å of its measured place.", "Measured: volume 31.15 Å³/atom (diffraction)."], "structure": {"cell": {"a": 19.758, "b": 6.766, "c": 14.759}, "sites": [["K", "8f", 0, 0.1541, 0.1393], ["K", "16g", 0.1573, 0.2278, 0.8246], ["In", "8d", 0.239, 0, 0], ["In", "8d", 0.4166, 0, 0], ["As", "8f", 0, 0.1655, 0.3814], ["As", "16g", 0.1741, 0.2259, 0.5988]], "relaxed_in": "r²SCAN+rVV10", "before_relaxation": {"source": "a measured one from the Crystallography Open Database", "space_group": "Cmce", "cell": {"a": 19.764, "b": 6.784, "c": 14.871}, "sites": [["K", "8f", 0, 0.1487, 0.1372], ["K", "16g", 0.1577, 0.2266, 0.8235], ["In", "8d", 0.2391, 0, 0], ["In", "8d", 0.4165, 0, 0], ["As", "8f", 0, 0.1621, 0.3821], ["As", "16g", 0.1746, 0.2253, 0.5972]]}}, "notes_on_the_results": {"notes": ["Through its 4 As, In1 shares edges with 3 In, and corners with 2 In (In–As–In 114°). Through its 4 As, In2 shares edges with 2 In, and corners with 2 In (In–As–In 114°). That count leaves out K.", "Learned potentials relaxed some other structures of this formula and put them higher, and DFT didn't calculate them, so one may still be lower. The nearest is in space group P2_1/m, and is estimated to lie about 15 meV per atom higher.", "The relaxed crystal is itself among the listed phases, one from the Materials Project, and the Materials Project or the COD lists a sample in its space group.", "No moments survive from a start with parallel spins.", "The band gap is indirect, from the zone-boundary point k = (1, 0, 0) to Γ. The least direct gap lies at Γ. Here k is in the reciprocal axes of the conventional cell."], "on_the_method": {"known_error": "On compounds with a large volume per atom in our tests, it missed measured formation enthalpies by 0.06 eV per atom and volumes by 1.7% on average. Its competing phases and elements may have used any of our builds. Put on one zero, their energies agreed within 0.13 meV per atom in nine of ten, but about one magnetic run in fifty ended in another state."}}, "run_times": {"relaxation_and_ground_state": ["The learned potential PET-MAD, first guess at the structure, which DFT may not use (32 atoms): 17 s on 4 vCPUs (AMD EPYC).", "r²SCAN+rVV10 single point, 2 runs (32 atoms): 15 s (12 k-points, spin-polarised) and 22 s (48 k-points) on 16 vCPUs (AMD EPYC).", "r²SCAN+rVV10 relaxation (32 atoms, 12 k-points, 5 steps): 19 s on 16 vCPUs (AMD EPYC).", "r²SCAN+rVV10 single point with band energies, 2 runs (32 atoms, 12 k-points): 13 s (bands at 10 k-points) and 29 s (bands at 44 k-points) on 16 vCPUs (AMD EPYC).", "Together these used 27 vCPU-minutes."]}}